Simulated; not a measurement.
{"formula": "MnRu5Si4", "space_group": "P4/mmm", "property": "magnetic ground state among collinear orders", "method": {"name": "r²SCAN", "program": "dft", "known_error": "On metals of V to Ni other than oxides and halides in our tests, it told rightly whether a magnet has a net moment or is an antiferromagnet in 82 of 96, made strong magnets' net moments 14% too large on average, and gave moments to 13 of 22 that have no magnetic order. Its competing phases and elements may have used any of our builds. Put on one zero, their energies agreed within 0.13 meV per atom in nine of ten, but about one magnetic run in fifty ended in another state."}, "notes": ["The moments are spins alone, and a site's is that within a sphere whose radius is about 0.4 of its atom's shortest bond.", "A label such as Ru2 counts that element's sites, in the structure's order.", "Plain r²SCAN's moments in the antiferromagnetic metals that we tested were about right where the measured ones are large, but 1 to 2 μB too high where those are about 2 μB or less. Plain r²SCAN also gives moments, small or large, to many metals that have no magnetic order."], "caution": "Some of these results are doubtful; see the notes after them.", "values": {"magnetic_order": "antiferromagnetic", "kind_of_order_is_decided_in_this_method": true, "net_moment_μB_per_formula_unit": 0.0, "site_moments_μB": {"Mn": [3.66, -3.66], "Ru2": [0.05, -0.05]}, "list_of_orders": [{"order": "the ground state's order (spins opposed in half of the Mn–Mn pairs at 2.92 Å and half at 14.76 Å)", "energy_meV_per_magnetic_atom": -95}, {"order": "spins opposed in half of the Mn–Mn pairs at 2.92 Å and none at 14.76 Å", "energy_meV_per_magnetic_atom": -92}, {"order": "spins opposed in half of the Mn–Mn pairs at 2.92 Å and all at 14.76 Å", "energy_meV_per_magnetic_atom": -89}, {"order": "spins opposed in all of the Mn–Mn pairs at 2.92 Å and none at 14.76 Å", "energy_meV_per_magnetic_atom": -42}, {"order": "parallel spins", "energy_meV_per_magnetic_atom": 0}]}, "structure": {"cell": {"a": 2.916, "c": 14.809}, "sites": [["Mn", "1a", 0, 0, 0], ["Ru", "1d", 0.5, 0.5, 0.5], ["Ru", "2h", 0.5, 0.5, 0.112], ["Ru", "2h", 0.5, 0.5, 0.3051], ["Si", "2g", 0, 0, 0.201], ["Si", "2g", 0, 0, 0.4007]], "relaxed_in": "r²SCAN", "starting_structure": "a calculated one from the Alexandria database"}, "ground_state": {"method": "r²SCAN", "program": "dft", "energy_above_hull_meV_per_atom": 36}, "notes_on_the_results": {"notes": ["By their coarse meshes of k-points, the list's energies can be several meV off.", "Spins are opposed in half of the Mn–Mn pairs at 2.92 Å and in half at 4.12 Å. The spins form (111) layers 2.0 Å apart, two up and two down.", "This is the lowest state found from ten collinear starts. The list's distances and energies, per Mn, are from rougher runs with fewer k-points, on the structure relaxed from parallel spins. With the two compared states relaxed and with the full k-points, this state lies 99 meV per Mn below parallel spins. The list leaves out further states, from −38 up.", "In its magnetic order, a distortion shifts atoms by up to 0.02 Å, which is averaged out in the structure that is given."]}}